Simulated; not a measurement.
{"formula": "C18H18N4O10S2", "space_group": "P-1", "property": "refractive index and optical absorption", "method": {"name": "r²SCAN+rVV10 by independent particles, moved to HSE06's gap, without excitons, local fields, phonons or spin–orbit coupling", "program": "dft", "known_error": "In our tests on three crystals of molecules or rare-gas atoms the refractive index was 6 to 9% too high, partly because their relaxed cells are denser than the measured ones."}, "notes": ["Local fields, which are strong in a molecule or a molecular ion, would lower the index most along its bonds, and can halve the birefringence, though they hardly changed a carbonate's.", "The onsets rest on HSE06's gap, which is too narrow in such crystals, and leave out excitons, which lower a real edge and so take back much of that error, or reverse it. In our two tests, that gap lay 0.3 and 0.4 eV above the measured edge of absorption.", "Coordinates of k are in the reciprocal axes of the conventional cell.", "The remaining notes are on the crystal's structure and ground state.", "In a crystal of molecules, the gap in r²SCAN+rVV10 was typically 35 to 45% narrower than by G₀W₀ in our tests."], "values": {"refractive_index_at_long_wavelengths": 1.79, "electronic_permittivity": 3.2, "refractive_index_at_589_nm": 1.85, "refractive_index_at_589_nm_by_polarisation": {"at 42° from b": 1.63, "at 32° from a": 1.88, "at 41° from c": 2.01}, "birefringence_at_long_wavelengths": 0.314, "birefringence_at_589_nm": 0.375, "abbe_number": 18, "onset_of_direct_absorption_at_1_per_μm_eV": 3.49, "onset_above_band_gap_eV": 0.05, "onset_of_direct_absorption_at_10_per_μm_eV": 4.02, "direct_absorption_at_589_nm_per_μm": 0, "efficiency_of_an_ideal_solar_cell_0.5_μm_thick_by_direct_absorption_percent": 1.1}, "structure": {"cell": {"a": 5.381, "b": 9.076, "c": 10.466, "alpha": 96.99, "beta": 95.39, "gamma": 100.74}, "sites": [["C", "2i", 0.001, 0.3549, 0.0226], ["C", "2i", 0.1826, 0.5721, 0.9303], ["C", "2i", 0.1835, 0.4245, 0.9525], ["C", "2i", 0.2749, 0.6845, 0.4437], ["C", "2i", 0.2784, 0.1154, 0.5846], ["C", "2i", 0.2813, 0.7666, 0.3405], ["C", "2i", 0.2835, 0.1955, 0.4799], ["C", "2i", 0.4919, 0.7064, 0.5322], ["C", "2i", 0.4961, 0.1328, 0.6724], ["H", "2i", -0.1033, 0.1736, 0.1233], ["H", "2i", 0.1772, 0.1792, 0.0675], ["H", "2i", 0.1043, 0.6059, 0.4557], ["H", "2i", 0.107, 0.0389, 0.5992], ["H", "2i", 0.0889, 0.8768, 1.0352], ["H", "2i", 0.1132, 0.7534, 0.2714], ["H", "2i", 0.1193, 0.1841, 0.4084], ["H", "2i", 0.324, 0.6293, 0.8765], ["H", "2i", 0.3243, 0.3647, 0.9158], ["O", "2i", 0.2475, 0.9963, 0.1704], ["O", "2i", 0.2909, 0.5261, 0.6456], ["O", "2i", 0.3058, 0.886, 0.7606], ["O", "2i", 0.3287, 0.3544, 0.2768], ["O", "2i", 0.4174, 0.1217, 0.9125], ["N", "2i", -0.0017, 0.1999, 0.0466], ["N", "2i", 0.4841, 0.6207, 0.6415], ["S", "2i", 0.4902, 0.0273, 0.8051]], "relaxed_in": "r²SCAN+rVV10", "starting_structure": "a measured one from the Crystallography Open Database"}, "ground_state": {"method": "r²SCAN+rVV10", "program": "dft", "energy_above_hull_meV_per_atom": 325, "magnetic_order": "none"}, "notes_on_the_results": {"notes": ["Every transition is moved up by 0.88 eV, which makes the least direct gap 3.44 eV, as in HSE06. That is also its band gap, to within 0.02 eV.", "The transition across r²SCAN+rVV10's least direct gap, at the zone-boundary point k = (0.5, −0.5, 0), is weak: its Kane energy 2|p|²/m is 0.12 eV, as a mean over polarisations. The first transition at that point whose mean Kane energy is 1 eV or more lies 0.71 eV higher.", "Some polarisation reaches 1 per μm at 3.44 eV, and at 3.86 eV all of them do, a spread of 0.42 eV. The first polarisation lies nearly perpendicular to the ab plane and the last at 34° from b, 87° apart. In between, the strongest absorption falls back to 1.9 per μm, at 3.70 eV.", "Up to 10 eV, the mean ε₂, smoothed by 0.1 eV, has peaks of 3.8 at 4.3 eV, 3.1 at 5.8 eV and 6.4 at 6.4 eV.", "The remaining notes are on the crystal's structure and ground state.", "Its volume ends 5% smaller than in the measured structure from which it began. The calculation leaves out thermal and zero-point expansion."]}, "run_times": {"this_property": ["HSE06 single point with band energies (52 atoms, 20 k-points, bands at 6 k-points): 24 s on 32 vCPUs (Intel Xeon).", "r²SCAN+rVV10 single point with independent-particle optics (52 atoms, 36 k-points, 18-point k-mesh for the optics, 214 bands, k·p interpolation between the k-points): 70 s on 16 vCPUs (Intel Xeon).", "r²SCAN+rVV10 single point with independent-particle optics (52 atoms, 36 k-points, 1 k-point for the optics, 72 empty bands): 25 s on 16 vCPUs (Intel Xeon).", "Together these used 38 vCPU-minutes."]}}